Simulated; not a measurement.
{"formula": "C10H16B2Cl6P2", "space_group": "Cmc2_1", "property": "orbital make-up of the electronic states", "method": {"name": "r²SCAN+rVV10, with Löwdin's projections of the states", "program": "our DFT code", "known_error": "In our tests on 61 crystals, our DFT code and VASP agreed within 0.05 eV on a centre and 1 point on a share nine times in ten, but another choice of orbitals often changes a share by 10 to 60% of itself, and typically moves a centre by 0.1 eV, or by 0.3 for an early metal's d and 0.7 for a metal's p."}, "notes": ["Our DFT code projects the states on free atoms' orbitals, made orthogonal by Löwdin's method, and our own script averages over energy, so counts and shares are approximate.", "A shell's centre is the mean energy of the middle 80% of its filled states, over all its element's atoms, and its marks are the means around their 10% and 90% points. Its count includes its share of the bonds, so a formally empty shell has one too.", "Energies are from the valence-band top, and states are counted down to −12 eV, or −17 for C 2p, B 2p, P 3p and Cl 3p. A shell may have gaps between its marks, so its centre is a mean and needn't be a level. Weight in a distant band can pull a mark far out, and the centre too.", "The shares of the highest filled and the lowest empty state are means over any states that are degenerate with them. Those within 0.3 eV can differ, since a flatter band nearby can outweigh that state.", "The rest of the states lies in shells that aren't named, such as most elements' outer s, or in no orbital, as between the atoms.", "The remaining notes are on the crystal's structure and ground state.", "In a crystal of molecules, the gap in r²SCAN+rVV10 was typically 35 to 45% narrower than by G₀W₀ in our tests."], "values": {"filled_shells": {"C 2p": {"electrons_per_atom": 3.3, "centre_eV": null, "lower_mark_eV": null, "upper_mark_eV": -1.0}, "H 1s": {"electrons_per_atom": 0.6, "centre_eV": -4.49, "lower_mark_eV": -7.8, "upper_mark_eV": -2.6}, "B 2p": {"electrons_per_atom": 2.2, "centre_eV": null, "lower_mark_eV": null, "upper_mark_eV": -2.5}, "P 3p": {"electrons_per_atom": 2.7, "centre_eV": null, "lower_mark_eV": null, "upper_mark_eV": -1.1}, "Cl 3p": {"electrons_per_atom": 5.3, "centre_eV": -1.7, "lower_mark_eV": -4.6, "upper_mark_eV": -0.3}}, "shares_within_0.3_eV_of_the_valence_band_top_percent": {"Cl 3p": 58, "C 2p": 25, "P 3p": 10, "B 2p": 3, "H 1s": 2, "the rest": 2}, "shares_within_0.3_eV_of_the_conduction_band_bottom_percent": {"C 2p": 79, "P 3p": 6, "B 2p": 2, "Cl 3p": 2, "H 1s": 1, "the rest": 11}, "shares_of_the_highest_filled_state_percent": {"Cl 3p": 44, "C 2p": 28, "P 3p": 17, "B 2p": 5, "H 1s": 2, "the rest": 3}, "shares_of_the_lowest_empty_state_percent": {"C 2p": 84, "P 3p": 5, "H 1s": 2, "the rest": 9}}, "structure": {"cell": {"a": 10.219, "b": 13.311, "c": 13.655}, "sites": [["C", "8b", 0.0686, 0.1174, 0], ["C", "8b", 0.0681, 0.2543, 0.1144], ["C", "8b", 0.137, 0.1862, 0.0573], ["C", "8b", 0.2208, 0.068, 0.506], ["C", "8b", 0.2225, 0.4179, 0.3585], ["H", "8b", 0.121, 0.3069, 0.1601], ["H", "8b", 0.1453, 0.1068, 0.548], ["H", "8b", 0.1522, 0.3851, 0.4097], ["H", "8b", 0.174, 0.4745, 0.3136], ["H", "8b", 0.2112, 0.4694, 0.0557], ["H", "8b", 0.2431, 0.1864, 0.0587], ["H", "8b", 0.2365, 0.1408, 0.8121], ["H", "8b", 0.2264, 0.3775, 0.9611], ["B", "4a", 0, 0.0303, 0.3487], ["B", "4a", 0, 0.3539, 0.6957], ["P", "8b", 0.148, 0.0236, 0.9263], ["Cl", "4a", 0, 0.0287, 0.7269], ["Cl", "4a", 0, 0.168, 0.3486], ["Cl", "4a", 0, 0.2828, 0.5779], ["Cl", "4a", 0, 0.491, 0.6656], ["Cl", "8b", 0.1491, 0.3231, 0.7668]], "relaxed_in": "r²SCAN+rVV10", "starting_structure": "a measured one from the Crystallography Open Database"}, "ground_state": {"method": "r²SCAN+rVV10", "program": "our DFT code", "energy_above_hull_meV_per_atom": 35, "magnetic_order": "none"}, "notes_on_the_results": {"notes": ["Part of C 2p lies far down, among the s bands, which pull its lower mark down to −9.5 eV, and can pull its centre too, which comes out at −4.28 eV, so neither is given as a value.", "Part of B 2p lies far down, among the s bands, which pull its lower mark down to −14.3 eV, and can pull its centre too, which comes out at −6.48 eV, so neither is given as a value.", "Part of P 3p lies far down, among the s bands, which pull its lower mark down to −12.1 eV, and can pull its centre too, which comes out at −4.99 eV, so neither is given as a value."]}, "run_times": {"this_property": ["Our DFT code, r²SCAN+rVV10 single point with density of states (72 atoms, 3×3×3 k-mesh, 196-point k-mesh for the density of states): 4.6 min on 16 vCPUs (Intel Xeon)."]}}